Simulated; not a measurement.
{"formula": "K5NaCe2(SO4)6", "space_group": "C2/m", "property": "effective masses", "method": {"name": "r²SCAN+U without spin–orbit coupling or phonons, as the bare bands' conductivity masses, averaged over each edge's carriers at 300 K", "program": "The DFT code and BoltzTraP2 26.3.1"}, "notes": ["A carrier's mass is the harmonic mean over directions.", "The distance to the next band is the least at one k-point, among the states within 0.1 eV of the edge.", "A density-of-states mass is that of one band with both spins which would hold as many carriers.", "The moments are held in their order, which a real crystal may have lost at 300 K. Another order, even of nearly the same energy, can halve or double a heavy mass.", "Values are capped at 50 mₑ. A heavier mass is only rough, and the interpolation's noise can make it far too light.", "These masses can depend strongly on the U, and with the same U two codes differed by a quarter in one of our tests. Real carriers in such a crystal may hop as small polarons, which are left out.", "Coordinates of k are in the reciprocal axes of the conventional cell.", "The remaining notes are on the crystal's structure and ground state.", "In our tests on UO₂, CeO₂ and CeF₃, the gap in r²SCAN+U was about 1 to 3 eV too narrow (against the measured gaps in Chen and Kaltsoyannis, J. Phys. Chem. C 126, 11426, 2022; Lukens et al., Chemical Science, 2023; and Itoh et al., Journal of Luminescence, 2009).", "r²SCAN+U can choose the wrong magnetic order, or give one to a crystal that really has none."], "caution": "Some of these results are doubtful; see the notes after them.", "structure": {"cell": {"a": 9.212, "b": 16.353, "c": 7.726, "beta": 110.73}, "sites": [["K", "2a", 0, 0, 0], ["K", "8j", 0.2235, 0.3441, 0.6189], ["Na", "2c", 0, 0, 0.5], ["Ce", "4g", 0, 0.3571, 0], ["S", "4i", 0.4032, 0, 0.6928], ["S", "8j", 0.1256, 0.1649, 0.8167], ["O", "4i", 0.2687, 0, 0.5214], ["O", "4i", 0.3569, 0, 0.8599], ["O", "8j", -0.0011, 0.4253, 0.7061], ["O", "8j", 0.0174, 0.1, 0.7208], ["O", "8j", 0.0357, 0.2412, 0.8095], ["O", "8j", 0.2143, 0.1407, 0.011], ["O", "8j", 0.2435, 0.1805, 0.7291]], "relaxed_in": "r²SCAN+U (U = 1 eV on Ce)", "starting_structure": "a measured one from the Crystallography Open Database"}, "values": {"electron_mass_mₑ": "over 50", "electron_masses_by_direction_mₑ": {"along b": "over 50", "at 5° from a": "over 50", "at 5° from the normal to the ab plane": "over 50"}, "electron_density_of_states_mass_mₑ": 33, "effective_density_of_conduction_states_at_300_K_per_cm3": 4.7e+21, "conduction_bottom_at": "zone-boundary point k = (0, 1, 0.5)", "distance_to_the_next_conduction_band_of_its_spin_eV": 0.0, "distance_to_the_conduction_bottom_of_the_other_spin_eV": 0.89, "hole_mass_mₑ": "over 50", "hole_masses_by_direction_mₑ": {"at 8° from the normal to the ab plane": "over 50", "at 8° from a": "over 50", "along b": "over 50"}, "hole_density_of_states_mass_mₑ": 27, "effective_density_of_valence_states_at_300_K_per_cm3": 3.5e+21, "valence_top_at": "zone-boundary point k = (0.5, 0.5, 0)", "distance_to_the_next_valence_band_of_its_spin_eV": 0.0, "distance_to_the_valence_top_of_the_other_spin_eV": 2.09}, "ground_state": {"method": "r²SCAN+U", "program": "dft", "energy_above_hull_meV_per_atom": 0, "magnetic_order": "ferromagnetic", "kind_of_order_is_decided_in_this_method": false}, "notes_on_the_results": {"notes": ["The conduction band comes within 0.02 eV of its bottom at the zone-boundary point k = (0, 1, 0) too.", "Electrons, whose edge lies at the zone-boundary point k = (0, 1, 0.5): 680 mₑ along b, 1100 at 5° from a and 5700 at 5° from the normal to the ab plane, with a harmonic mean of 1200. Their band comes within 0.02 eV of that edge at the zone-boundary point k = (0, 1, 0), where the gap counts as direct. Their density-of-states mass, that of one band with both spins which would hold as many carriers as all their valleys do, is 32.8 mₑ. Two bands of one spin meet at the edge, to within 5 meV. The other spin's edge lies about 0.89 eV higher.", "The valence band comes within 0.02 eV of its top at the zone-boundary point k = (0, 1, 0) too.", "Holes, whose edge lies at the zone-boundary point k = (0.5, 0.5, 0): 36000 mₑ at 8° from the normal to the ab plane, 61000 at 8° from a and over 100000 along b, with a harmonic mean of 57000. Their band comes within 0.02 eV of that edge at the zone-boundary point k = (0, 1, 0), where the gap counts as direct. Their density-of-states mass, that of one band with both spins which would hold as many carriers as all their valleys do, is 26.9 mₑ. Two bands of one spin meet at the edge, to within 5 meV. The other spin's edge lies about 2.09 eV lower.", "HSE06 puts the valence top at zone-boundary point k = (0, 1, 0.5), so the holes' masses may differ from these.", "The gap of these bands, 2.05 eV, is well under HSE06's, 4.83, so their edges may be other states than the real ones, or have other shapes.", "The conduction band may be cerium's 4f, which r²SCAN misplaces.", "The remaining notes are on the crystal's structure and ground state.", "The magnetic order is undecided, since the lowest states are too close to rank with confidence.", "An order of the f orbitals shifts atoms by up to 0.01 Å, which is averaged out in the structure that is given."], "on_the_method": {"known_error": "We have no test on magnets or on bands as narrow as its electrons' and holes', whose masses depend strongly on the functional and the U, and whose real carriers often hop as small polarons."}}, "run_times": {"this_property": ["r²SCAN+U single point with band energies, 5 runs (38 atoms, 80 k-points, spin-polarised): from 2.3 min (bands at 1 k-point) to 11 min (bands at 320 k-points) on 16 vCPUs (AMD EPYC), summing to 30 min.", "BoltzTraP2, band interpolation and Boltzmann transport (38 atoms, 8 bands, 39 irreducible k-points): 3 s on 4 vCPUs (AMD EPYC).", "Together these used 8.0 vCPU-hours."]}}